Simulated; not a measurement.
{"formula": "NbCrB3", "space_group": "Cmcm", "property": "relaxed structure and formation energy", "method": {"name": "r²SCAN", "program": "dft", "known_error": "On magnetic metals in our tests, it missed measured formation enthalpies by 0.08 eV per atom and volumes by 2% on average. Its competing phases and elements may have used any of our builds. Put on one zero, their energies agreed within 0.13 meV per atom in nine of ten, but about one magnetic run in fifty ended in another state."}, "notes": ["A learned potential took the relaxation's first steps, and DFT finished it. No distortion of lower symmetry was looked for, except any that an order of spins or orbitals brings, so the crystal may be unstable against one.", "The hull is built from a list of measured and predicted phases of these elements, in the same method. Most of those were relaxed by a learned potential and then loosely by DFT, which in a few left the potential's cell as it was.", "In our tests the cohesive energies of 22 transition metals missed by 0.4 eV per atom on average, and a compound carries its elements' errors in proportion.", "The states at the Fermi level are averaged over about 0.1 eV.", "A label such as B1 counts that element's sites, in the structure's order.", "The formation energy is relative to bcc Nb, antiferromagnetic bcc Cr and α-rhombohedral B.", "Our list of phases has no other structure of this formula, so none was compared.", "r²SCAN puts the magnetic metals Cr, Fe and Co too low in energy beside many of their compounds, so one that has been made can seem unstable, most of all where that element is among its competing phases. In our tests, the formation energies of CoSb, Co₂P, Zr₂Co, HfCo₂, FeGe, FeSi and Cr₃Si lay about 0.1 to 0.2 eV per atom above measured ones, but those of Pt's alloys with Cr or Fe (CrPt₃, FePt, FePt₃ and Fe₃Pt) lay about as far below.", "A non-collinear magnetic order, of which none was calculated, may be lower.", "r²SCAN can give a metal moments that are too large, or that the real one lacks, and can choose the wrong order."], "values": {"formation_energy_eV_per_atom": -0.619, "energy_above_hull_meV_per_atom": 4, "cohesive_energy_eV_per_atom": 6.32, "band_gap_eV": 0.0, "states_at_fermi_level_per_eV_per_atom": 0.36, "unenhanced_sommerfeld_coefficient_mJ_per_K2_per_mol_of_atoms": 0.84, "density_g_per_cm3": 6.48, "volume_Å3_per_atom": 9.09, "magnetic_order": "antiferromagnetic", "kind_of_order_is_decided_in_this_method": true, "net_moment_μB_per_formula_unit": 0.0, "dimensions_of_bonding": 3, "is_polar": false, "nearest_neighbours_Å": {"B–B": 1.77, "Cr–B": 2.2, "Nb–B": 2.4}, "neighbours": {"Nb": "12 B at 2.40 to 2.49 Å, 2 Cr at 2.86 Å and 6 Nb (2 at 3.03, 2 at 3.11 and 2 at 3.25 Å)", "Cr": "7 B (3 at 2.20 and 4 at 2.29 Å), 6 Cr (4 at 2.77 and 2 at 3.03 Å) and 2 Nb at 2.86 Å", "B1": "3 B (2 at 1.79 and 1 at 1.85 Å), 2 Cr at 2.20 Å and 4 Nb at 2.41 Å", "B2": "3 B (2 at 1.77 and 1 at 1.85 Å) and 6 Nb (4 at 2.40 and 2 at 2.43 Å)", "B3": "2 B at 1.79 Å (116° apart), 5 Cr (1 at 2.20 and 4 at 2.29 Å) and 2 Nb at 2.49 Å"}, "lowest_mixture_of_other_formulas": [{"formula": "CrB", "space_group": "I4_1/amd", "share_of_atoms": 0.4, "formation_energy_eV_per_atom": -0.424, "structure_is_from": "the Materials Project"}, {"formula": "Nb5B12", "space_group": "R-3m", "share_of_atoms": 0.378, "formation_energy_eV_per_atom": -0.719, "structure_is_from": "our own calculations"}, {"formula": "Nb2B3", "space_group": "Cmcm", "share_of_atoms": 0.222, "formation_energy_eV_per_atom": -0.819, "structure_is_from": "the Materials Project"}], "energy_above_that_mixture_meV_per_atom": 4}, "structure": {"cell": {"a": 3.247, "b": 18.464, "c": 3.032}, "sites": [["Nb", "4c", 0, 0.0735, 0.25], ["Cr", "4c", 0, 0.7948, 0.25], ["B", "4c", 0, 0.3754, 0.25], ["B", "4c", 0, 0.4755, 0.25], ["B", "4c", 0, 0.6758, 0.25]], "relaxed_in": "r²SCAN", "before_relaxation": {"source": "a guess, made by putting other elements into a known structure and scaling its cell", "space_group": "Cmcm", "cell": {"a": 3.231, "b": 18.403, "c": 3.022}, "sites": [["Nb", "4c", 0, 0.0744, 0.25], ["Cr", "4c", 0, 0.7959, 0.25], ["B", "4c", 0, 0.3748, 0.25], ["B", "4c", 0, 0.4754, 0.25], ["B", "4c", 0, 0.677, 0.25]]}}, "run_times": {"relaxation_and_ground_state": ["The learned potential PET-OMat, first guess at the structure, which DFT may not use (10 atoms): 13 s on 4 vCPUs (AMD EPYC).", "r²SCAN single point, 7 runs (10 atoms): from 7 s (96 k-points, spin-polarised) to 24 s (528 k-points, spin-polarised, light settings) on 4 vCPUs (AMD EPYC), summing to 1.9 min.", "r²SCAN single point, 14 runs (spin-polarised): from 7 s (10 atoms, 576 k-points, light settings) to 52 s (20 atoms, 800 k-points) on 16 vCPUs (AMD EPYC), summing to 4.4 min.", "r²SCAN relaxation, 6 runs (spin-polarised): from 11 s (10 atoms, 384 k-points, 7 steps) to 28 s (20 atoms, 216 k-points, 6 steps) on 16 vCPUs (AMD EPYC), summing to 2.0 min.", "r²SCAN single point with band energies (20 atoms, 800 k-points, bands at 325 k-points, spin-polarised): 55 s on 16 vCPUs (AMD EPYC).", "Together these used 2.1 vCPU-hours."]}}